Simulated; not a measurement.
{"material": "amorphous La₅₄Zr₄₆ oxide", "family": "amorphous high-κ oxides", "design": {"base": "Zr", "second": "La", "second_percent": 54, "third": null, "third_percent": 0, "fourth": null, "fourth_percent": 0, "nitrogen": 0}, "nominal_atomic_percent": {"La": 19.78, "O": 63.37, "Zr": 16.85}, "method": "The learned potential PET-MAD-S 1.6 cooled 6 melts of about 101 atoms (starting temperature 3800 to 4200 K) at 83 to 92 K/ps, with its pressure corrected to DFT's, to 45% of their starting temperature, and then to 300 K in a few ps. r²SCAN+rVV10 then relaxed each glass's atoms and volume at 0 K. Springs kept the hot anions from pairing. So fast a quench leaves more disorder than a real glass has, and the composition may really crystallise or unmix. VASP then calculated the cells in r²SCAN+rVV10 at one k-point, without spin. A cell counts as relaxed if no force is over 0.15 eV/Å. A learned potential proposes how the ions follow a strain or a field, and directions in which it slides are pinned. That can leave one cell's modulus a fifth too high. The moduli are Voigt's averages, an upper bound. Neighbours are counted within 1.32 times the cation's usual distance to its three nearest anions, and their means are over the cations. The mean bond length averages each kind of bond's median. The formation energy is from the elements' crystals and molecules, whose runs had their own cutoff and k-meshes, with no correction. The electrons' responses are plain r²SCAN's. The spectrum is of independent electrons on a finer mesh, with the empty bands raised by HSE06's shift. Tauc's line is fitted where α is 30,000 to 200,000 per cm, and no gap is given where it ends well below the cells' lowest transitions. The index is at 633 nm, from ε∞ in a finite field, with that spectrum's dispersion.", "check_against_measurements": {"summary": "Against measurements on dense films and bulk glasses of oxides and oxynitrides, this method's mean error, and its root-mean-square error in a change, were: density 1% low and 5% (45 cases); Young's modulus 18% low and 21% (29 cases); index 1% high and 3% (34 cases); dielectric constant κ 3% low and 37% (76 cases); Tauc gap 13% low and 23% (31 cases, and 1 with no value). Over amorphous materials of all sorts, they were 1% high and 2% for 50 bond lengths, and 1% high and 13% for 53 coordination numbers. No formation energy or thermal conductivity was compared.", "properties": {"density": {"bar": "met", "least_change_taken_as_resolved": "12%"}, "Young's modulus": {"bar": "missed, with an error in a change of 21% (23% among films), against a bar of 11% and 64% for predicting no change", "least_change_taken_as_resolved": "26%"}, "refractive index": {"bar": "missed, with an error in a change of 4.1% among films, against a bar of 3.5% and 19% for predicting no change", "least_change_taken_as_resolved": "7%"}, "dielectric constant κ": {"bar": "missed, with an error in a change of 37% (45% among films), against a bar of 15% and 90% for predicting no change", "least_change_taken_as_resolved": "57%"}, "Tauc gap": {"bar": "missed, with an error in a change of 23%, against a bar of 9% and 39% for predicting no change", "least_change_taken_as_resolved": "26%"}, "mean bond length": {"bar": "missed, with an error in a change of 2.7% among films, against a bar of 2% and 22% for predicting no change", "least_change_taken_as_resolved": "4%"}, "mean coordination number": {"bar": "missed, with an error in a change of 13% (15% among films), against a bar of 10% and 69% for predicting no change", "least_change_taken_as_resolved": "17%"}}}, "known_limit": "In the comparison with measurements, five of nine films with much La or Zr had a calculated κ of 1.6 to 1.8 times the measured one, though two of LaLuO₃ had a third too little. So a rise in κ that comes from adding either may not be real.", "density_g_per_cm3": {"mean": 5.904, "standard_error": 0.025, "cells": 6}, "youngs_modulus_gpa": {"mean": 101.649, "standard_error": 2.814, "cells": 6}, "refractive_index": {"mean": 2.108, "standard_error": 0.009, "cells": 4}, "static_dielectric_constant": {"mean": 26.094, "standard_error": 1.627, "cells": 4}, "tauc_gap_ev": {"mean": 5.19, "standard_error": 0.055, "cells": 4}, "mean_coordination": {"mean": 6.577, "standard_error": 0.038, "cells": 6}, "mean_bond_length_angstrom": {"mean": 2.328, "standard_error": 0.002, "cells": 6}, "formation_energy_ev_per_atom": {"mean": -3.723, "standard_error": 0.002, "cells": 6}, "reuss_lower_bound_on_youngs_modulus_gpa": 91.865, "neighbours": {"La": {"O": {"number": 7.025, "median_distance_angstrom": 2.489}}, "O": {"La": {"number": 2.195, "median_distance_angstrom": 2.489}, "Zr": {"number": 1.607, "median_distance_angstrom": 2.108}}, "Zr": {"O": {"number": 6.049, "median_distance_angstrom": 2.108}}}, "spectrum": {"note": "Near and below the gap it includes the defect states that so fast a quench leaves.", "photon_energy_ev": [4.2, 4.7, 5.2, 5.7, 6.2, 6.7, 7.2, 7.7, 8.2], "epsilon_2": [0.0, 0.0, 0.046, 0.484, 1.763, 3.627, 5.189, 5.419, 5.156]}, "notes_on_the_results": {"remarks": ["HSE06's highest filled and lowest empty levels at Γ, which may be a defect's, lie 4.81, 5.22, 4.90, 5.25 eV apart in the cells. It puts the six levels on each side of the gap 1.10 eV further apart, on average, than r²SCAN does.", "Tauc's line is fitted to the cells' mean r²SCAN spectrum of independent electrons, raised by that much, where α is 30,000 to 200,000 cm⁻¹. α first reaches 10,000 cm⁻¹ at 5.35 eV and 100,000 cm⁻¹ at 5.90 eV.", "The cells' own indices are 2.111, 2.090, 2.130, 2.100, and those cells' mean density is 5.912 g/cm³."]}, "run_times": ["melt and quench on the learned potential PET-MAD-S 1.6 (with VASP's single points, to correct its pressure), 6 runs (101 atoms): 4,371 to 7,516 s each on 4 vCPUs (AMD EPYC, Intel Xeon).", "r²SCAN+rVV10 relaxation in VASP, 6 runs (101 atoms): 406 to 1,103 s each on 16 vCPUs (AMD EPYC, Intel Xeon).", "r²SCAN response to a field in VASP, 4 runs (101 atoms): 2,086 to 3,832 s each on 16 vCPUs (AMD EPYC, Intel Xeon).", "r²SCAN+rVV10 force constants in VASP, 4 runs (101 atoms): 1,072 to 1,584 s each on 16 vCPUs (AMD EPYC, Intel Xeon).", "r²SCAN+rVV10 elastic constants in VASP, 6 runs (101 atoms): 1,488 to 2,418 s each on 16 vCPUs (AMD EPYC).", "HSE06 levels in VASP, 4 runs (101 atoms): 471 to 1,048 s each on 16 vCPUs (AMD EPYC, Intel Xeon).", "r²SCAN optical spectrum in VASP, 4 runs (101 atoms): 873 to 1,551 s each on 16 vCPUs (AMD EPYC, Intel Xeon).", "r²SCAN response to a field in VASP (again, by damped steps, as the Born charges had missed their sum rule) (101 atoms): 4,192 s on 16 vCPUs (AMD EPYC)."]}